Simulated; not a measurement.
{"formula": "LaPtIn5", "space_group": "P4/mmm", "property": "electric field gradients and quadrupole couplings", "method": {"name": "r²SCAN", "program": "dft", "known_error": "In our tests on 74 crystals, 83 quadrupole couplings of various elements lay typically 10% from the measured ones, and within 25% four times in five, though small ones can be far off."}, "notes": ["Spin–orbit coupling is left out, which can move the gradients at and beside Pt and In. In our tests it moved some heavy elements' by next to nothing, and Bi's in Bi₂Se₃ by over half."], "caution": "Some of these results are doubtful; see the notes after them.", "values": {"sites": null}, "structure": {"cell": {"a": 4.759, "c": 7.618}, "sites": [["La", "1a", 0, 0, 0], ["Pt", "1b", 0, 0, 0.5], ["In", "1c", 0.5, 0.5, 0], ["In", "4i", 0, 0.5, 0.3034]], "relaxed_in": "r²SCAN", "starting_structure": "a calculated one from the Alexandria database"}, "ground_state": {"method": "r²SCAN", "program": "dft", "energy_above_hull_meV_per_atom": 0, "magnetic_order": "none"}, "notes_on_the_results": {"notes": ["The gradients are for atoms at rest. Vzz is the tensor's principal value of largest size, in 10²¹ V/m², and η its asymmetry. A site's number counts its element's sites in the structure's order. None is given as a value, since a gradient at Pt didn't settle.", "The gradient at Pt didn't settle, since its Vzz of about −0.33 changes by 0.72 on a coarser mesh of k-points.", "Vzz at other sites: La +1.06, In1 +7.62, In2 +20.8.", "At another element's site that isn't called unsure, a coarser mesh of k-points may change the gradient by up to a quarter, or by 0.04 × 10²¹ V/m² where it is small."]}, "run_times": {"this_property": ["r²SCAN single point with electric field gradients (7 atoms, 2,268 k-points, 800 eV cutoff): 50 s on 16 vCPUs (AMD EPYC).", "r²SCAN single point with electric field gradients (7 atoms, 1,210 k-points, 800 eV cutoff): 86 s on 4 vCPUs (AMD EPYC).", "Together these used 19 vCPU-minutes."]}}